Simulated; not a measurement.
{"formula": "Sr3Ga2Al4", "space_group": "C2/m", "property": "optical response and colour of a metal", "method": {"name": "r²SCAN", "program": "dft", "known_error": "In our tests on 21 metals, its reflectance near 633 nm missed the measured one by 4 percentage points in the median, but by 19 to 28 in copper, TiN and AuAl₂, and in an earlier test by 38 in VN."}, "notes": ["The spectrum is that of independent particles, without local fields or spin–orbit coupling. The free electrons' damping isn't calculated, but taken as 0.1 eV. The transitions between bands are smeared by 0.1 eV, and their lifetimes, which would smooth peaks and dips, are left out.", "A reflectance is a flat surface's at normal incidence, and the colour is that of its mirror reflection in daylight. They and ε are means over polarisations. The film is free-standing and has that mean ε, and the sunlight is AM1.5G. The sphere is far smaller than the wavelength, and a value for a range is a mean over photon energy.", "The lowest plasmon is taken as the first energy at which ε₁ rises through zero with an ε₂ under 2, or under 5 if that zero is sharp. The strongest peak of energy loss can lie far higher. Over 8 eV ε₁ often grazes zero, so the plasmon can be many eV wide, and another zero could have counted. Its energy hasn't been tested against measurement."], "structure": {"cell": {"a": 11.372, "b": 4.625, "c": 9.066, "beta": 104.42}, "sites": [["Sr", "2a", 0, 0, 0], ["Sr", "4i", 0.3676, 0, 0.3152], ["Ga", "4i", 0.3334, 0, 0.6756], ["Al", "4i", 0.1049, 0, 0.4311], ["Al", "4i", 0.2748, 0, 0.9386]], "relaxed_in": "r²SCAN", "starting_structure": "a calculated one from the Alexandria database"}, "values": {"unscreened_plasma_energy_of_free_electrons_eV": 2.54, "least_unscreened_plasma_energy_over_polarisations_eV": 2.02, "polarisation_of_plasmon_and_onset": "in the direction in which the crystal conducts best", "lowest_plasmon_eV": 11.99, "interband_onset_eV": null, "reflectance_percent": {"450 nm": 58, "550 nm": 58, "633 nm": 56, "650 nm": 55}, "permittivity_at_633_nm": {"ε1": 4.5, "ε2": 26}, "interband_ε2": {"0.5 eV": 35, "0.75 eV": 24, "1 eV": 18, "1.25 eV": 21, "1.5 eV": 24, "2 eV": 26, "3 eV": 14, "5 eV": 4.1}, "colour_CIELAB": {"L*": 81, "a*": -2, "b*": 0, "C*": 2}, "sunlight_absorbed_by_an_opaque_piece_percent": 45, "daylight_through_a_10_nm_film_percent": 17, "width_of_hyperbolic_range_eV": 0.0, "absorption_of_a_small_sphere_in_water_um2_per_um3": {"400 to 700 nm": 13, "700 to 1350 nm": 4.2}, "mean_interband_ε2_from_800_to_2500_nm": 24}, "ground_state": {"method": "r²SCAN", "program": "dft", "energy_above_hull_meV_per_atom": 51, "magnetic_order": "none"}, "notes_on_the_results": {"notes": ["The free electrons' plasma energy is 2.54 eV (3.2 along b, 2.3 at 13° from a and 2.0 at 27° from c). The plasmon is given for light polarised in the direction in which the crystal conducts best. That polarisation's ε₁ first rises through zero at 0.83 eV, but with an ε₂ of 21 that is too damped to count as a plasmon. The lowest zero that is sharp, or has little loss, is the plasmon at 11.99 eV.", "Up to 8 eV, the mean ε₂ of the transitions between bands has a local peak of 27 at 1.8 eV. For light polarised in the direction in which the crystal conducts best, the ε₂ of the transitions between bands is already over 1 at 0.3 eV, the lowest energy that is looked at, so no onset is given. A clear window, in which it stays under 1 just above the plasmon, is looked for only where the plasmon lies under 5 eV.", "At 633 nm, depending on the polarisation, the reflectance runs from 53 to 58%, a contrast of 5 points.", "The absorption of a small sphere of it in water has no strong, clear peak between 0.5 and 5 eV, but rises to 126 μm² per μm³ by 5 eV. The sphere's plasmon needs ε₁ near −3.5 and a small ε₂.", "From 0.3 eV, the lowest energy that is looked at, to 0.85 eV, ε₁ is negative for one polarisation and positive for another, and that is the widest of several such stretches. But to count as hyperbolic it has to be larger in size than ε₂ in both, and no such range is 0.05 eV wide. Within that stretch it comes nearest at 0.43 eV, where ε is −31 + 40i along b and 31 + 56i at 10° from c."]}, "run_times": {"this_property": ["r²SCAN single point with independent-particle optics (9 atoms, 288 k-points, 144-point k-mesh for the optics, 114 bands, k·p interpolation between the k-points): 32 s on 16 vCPUs (AMD EPYC)."]}}